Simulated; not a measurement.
{"formula": "BaSc2Bi2O", "space_group": "P4/mmm", "property": "band gap", "method": {"name": "HSE06, without phonons or spin–orbit coupling, but for the values that name the coupling", "program": "dft", "known_error": "In our tests HSE06 closed several narrow gaps, of up to 0.3 eV, and an optical one of 0.75 eV. A zero can also be false where the real crystal has a lower symmetry."}, "notes": ["The calculation keeps the crystal's symmetry, so it could miss a gap that needs orbitals or charges to order, or atoms to pair."], "structure": {"cell": {"a": 4.385, "c": 8.049}, "sites": [["Ba", "1a", 0, 0, 0], ["Sc", "2e", 0, 0.5, 0.5], ["Bi", "2h", 0.5, 0.5, 0.2387], ["O", "1b", 0, 0, 0.5]], "relaxed_in": "r²SCAN+rVV10", "starting_structure": "a calculated one, made by putting other elements into a structure from the Materials Project or the Crystallography Open Database and relaxing it with the learned potential PET-OMat"}, "values": {"band_gap_eV": 0.0, "band_gap_with_spin_orbit_eV": 0.0}, "ground_state": {"method": "r²SCAN+rVV10", "program": "dft", "energy_above_hull_meV_per_atom": 24, "band_gap_eV": 0.0, "band_gap_with_spin_orbit_eV": 0.0, "magnetic_order": "none"}, "notes_on_the_results": {"notes": ["The valence and conduction bands overlap, by at least 0.33 eV.", "When HSE06 is made self-consistent with spin–orbit coupling, any gap is still under 0.05 eV."]}, "run_times": {"this_property": ["HSE06 single point with band energies (6 atoms, 108 k-points, bands at 8 k-points): 15 s on 16 vCPUs (AMD EPYC).", "HSE06+SOC single point with band energies (6 atoms, 108 k-points, bands at 4 k-points): 2.2 min on 16 vCPUs (AMD EPYC).", "Together these used 39 vCPU-minutes."]}}